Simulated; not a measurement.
{"fragment": "CuI", "formula": "CuI", "face": "θ-CuAl₂(001)", "about": "Part of a network of reactions for the thermal atomic layer deposition of CuAl2 on itself. The slab was cut from the crystal at rev-vdW-DF2's lattice (a = 6.044, c = 4.870 Å), and is 7.1 Å thick, with its lowest 55% of atoms held and Al outermost. In rev-vdW-DF2 it had the lowest surface energy of 29 endings of 9 low-index faces that aren't polar, each in its smallest cell, at chemical potentials midway between those of the film's equilibria with its two neighbouring solids. In rev-vdW-DF2's tests of this slab with Cl, CO and an adatom, a finer k-mesh than the energies' moved an energy of adsorption by up to 0.07 eV (5.8%), a wider cell (where the site was the same) by 0.02 eV (1.8%), and more held layers by 0.10 eV (8.0%), where the percentages are of those energies' mean size. The film is taken to be this form of the crystal, though it may grow in another, or be amorphous.", "method": "Plane-wave PAW DFT. rev-vdW-DF2 made the structures and vibrations, from starts that learned potentials proposed, and r²SCAN+rVV10, optB88-vdW and RPBE are single points on those structures. optB88-vdW is close kin to rev-vdW-DF2, so their agreement shows little, and RPBE has no dispersion, so it binds large fragments too weakly. A star marks what is adsorbed. Each fragment is alone in its cell on a clean face, where a film that grows is crowded and rough. Energies are electronic, with no zero-point energy unless they say so. The slab is Al64Cu24, with its lowest 48 atoms held, in a cell of 1.46 nm² by 22.5 Å, with a dipole correction. Its k-mesh is 3×3 for structures and 3×3 for energies, which are extrapolated from a Gaussian smearing of 0.2 eV. Each energy had a search for lower electronic states. rev-vdW-DF2's also tested for a magnet, and the other methods have spin only where it found one. Free molecules and solids were relaxed in rev-vdW-DF2 too, in cells and meshes of their own, and each method has one cutoff for them and the slab. Atoms count as bonded within 1.22 times the sum of their covalent radii plus 0.1 Å, and hollows of different stacking aren't told apart. Wavenumbers are with the slab held still, so by the reduced mass the stretch of a bond to one of its atoms is too low, by up to about half where that atom is much the lighter.", "search": "The learned potential PET-MAD relaxed 40 starts, which were made by bringing the free molecule down onto the face, and as that could put its centre on the slab, 24 more that were docked. It then tried 16 changes to the lowest. Another learned potential relaxed 48 more starts. DFT relaxed 5 of the proposed structures.", "known_errors": ["Against 9 binding energies of H, O and small molecules on Ru, Rh and Ir, derived from measurements, the mean absolute error was 0.33 eV (29% of the mean size) in rev-vdW-DF2, 0.49 (43%) in r²SCAN+rVV10, 0.33 (29%) in optB88-vdW and 0.29 (25%) in RPBE. In rev-vdW-DF2, all of them were too strong. RPBE's error is mostly that of NH₃ and two alkanes, which it binds too weakly or not at all. In rev-vdW-DF2, 7 differences between them of over 0.2 eV (0.61 on average) were 25% off, and 100% had the right sign. So rev-vdW-DF2 missed our pass mark (0.2 eV and 25%, with differences under 50% off and 85% right in sign). Trends between faces are barely tested. No measured case had a halogen, a precursor or a large ligand, or was on Mo or a compound.", "In all 26 whole reactions that were checked against tabulated enthalpies (of metal halides, carbonyls and RuO₄), all four methods put the way from the gaseous precursor to the film too far uphill, by a mean 1.6 to 1.9 eV a molecule (47% to 57% of the mean size). Their spread doesn't show this error, and how it's shared among the steps is unknown.", "A random 75 early fragments were searched again, about three times as hard and from another seed. In rev-vdW-DF2 that found a state over 0.1 eV lower (3% of a mean formation energy) in 6 of them, by at most 0.8 eV. The larger ones among them had had about 50 to 65 starts on PET-MAD, where later ones have 112."], "first_starts_that_became_something_else_on_PET-MAD": {"Cu* + I*": 1}, "adsorption_energy_eV": {"reaction": "CuI(g) → CuI*", "rev-vdW-DF2": -3.19, "r²SCAN+rVV10": -3.51, "optB88-vdW": -3.18, "RPBE": -2.55, "range": "0.96 eV, 31% of their mean size (0.33 eV without RPBE)", "signs": "agree"}, "formation_energy_eV": {"reaction": "Cu(solid) + HI(g) → CuI* + 0.5 H2(g)", "rev-vdW-DF2": -1.53, "r²SCAN+rVV10": -1.5, "optB88-vdW": -1.6, "RPBE": -1.37, "range": "0.23 eV, 15% of their mean size (0.10 eV without RPBE)", "signs": "agree"}, "desorption": {"about": "Whole, by detailed balance with an ideal gas, assuming that every collision sticks with no barrier, on 15 sites a nm². It may react sooner. The adsorbate's atoms vibrate harmonically on a rigid slab, with imaginary modes and those under 50 cm⁻¹ raised to that, which understates the entropy of what is loosely bound.", "°C": [200, 300, 400], "rev-vdW-DF2_zero_point_change_on_adsorbing_eV": 0.02, "free_energy_of_adsorption_at_10_Pa_eV": {"rev-vdW-DF2": [-1.98, -1.73, -1.49], "r²SCAN+rVV10": [-2.3, -2.05, -1.81], "optB88-vdW": [-1.97, -1.73, -1.49], "RPBE": [-1.34, -1.1, -0.86]}, "log10_rate_constant_per_s": {"rev-vdW-DF2": [-17.3, -11.5, -7.5], "r²SCAN+rVV10": [-20.7, -14.3, -9.9], "optB88-vdW": [-17.2, -11.5, -7.4], "RPBE": [-10.5, -5.9, -2.7], "range": [10.2, 8.4, 7.2], "range_without_RPBE": [3.5, 2.8, 2.5]}}, "in_rev-vdW-DF2": {"bonded": "Cu to 4 Al and 1 Cu; I to 1 Al", "bonds_to_the_slab_Å": {"Cu1–Cu(s)": [2.38], "Cu1–Al(s)": [2.47, 2.57, 2.6, 2.62], "I2–Al(s)": [2.84]}, "own_bonds_Å": {"Cu1–I2": 2.55}, "bader_charge_e": -1.16, "bader_charges_e": {"Cu1": -0.65, "I2": -0.52}, "work_function_eV": {"clean": 4.06, "with_it": 4.38}, "d_band_centre_of_the_bonded_atoms_when_clean_eV": -3.8, "largest_move_of_a_slab_atom_Å": 0.3, "wavenumbers_cm-1": "28 46 83 98 131 211", "poses_and_their_eV_above_it_on_the_structures_mesh": [["Cu to 4 Al and 1 Cu; I to 1 Al", 0.0], ["Cu to 3 Al; I to 1 Al", 0.18], ["Cu to 3 Al; I to 1 Al", 0.27], ["Cu to 4 Al and 2 Cu; I to 1 Al", 0.37], ["Cu to 4 Al; I to 1 Al", 0.38]], "structure_Å": "Cu1 0.00 0.00 1.32; I2 -1.11 -1.52 3.04; Cu(s) -0.06 -0.13 -1.06; Al(s) 0.99 1.95 0.18; Al(s) 2.01 -1.05 0.10; Al(s) -2.10 0.93 0.10; Al(s) -1.07 -2.15 0.27"}, "run_times": ["a search for a fragment's poses with the learned potential PET-MAD (90 atoms): 258 s on 16 vCPUs (AMD EPYC).", "relaxations with a learned potential, and not DFT (90 atoms): 7 s on one shared H100.", "rev-vdW-DF2 relaxation of a slab, 6 runs (88 to 90 atoms): 45 to 304 s each on 16 vCPUs (AMD EPYC).", "rev-vdW-DF2 single point on a slab, with a search for lower electronic states, 3 runs (88 to 90 atoms): 23 to 318 s each on 16 vCPUs (AMD EPYC).", "r²SCAN+rVV10 single point on a slab, with a search for lower electronic states, 2 runs (88 to 90 atoms): 96 to 160 s each on 16 vCPUs (AMD EPYC).", "optB88-vdW single point on a slab, with a search for lower electronic states, 2 runs (88 to 90 atoms): 29 to 52 s each on 16 vCPUs (AMD EPYC).", "RPBE single point on a slab, with a search for lower electronic states, 2 runs (88 to 90 atoms): 28 to 46 s each on 16 vCPUs (AMD EPYC).", "rev-vdW-DF2 force constants of an adsorbate by finite differences in the DFT code (90 atoms): 286 s on 16 vCPUs (AMD EPYC)."]}